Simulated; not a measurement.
{"formula": "C9H4I2OS2", "space_group": "P2_1/c", "property": "orbital make-up of the electronic states", "method": {"name": "r²SCAN+rVV10, with Löwdin's projections of the states", "program": "our DFT code", "known_error": "In our tests on 61 crystals, our DFT code and VASP agreed within 0.05 eV on a centre and 1 point on a share nine times in ten, but another choice of orbitals often changes a share by 10 to 60% of itself, and typically moves a centre by 0.1 eV, or by 0.3 for an early metal's d and 0.7 for a metal's p."}, "notes": ["Our DFT code projects the states on free atoms' orbitals, made orthogonal by Löwdin's method, and our own script averages over energy, so counts and shares are approximate.", "A shell's centre is the mean energy of the middle 80% of its filled states, over all its element's atoms, and its marks are the means around their 10% and 90% points. Its count includes its share of the bonds, so a formally empty shell has one too.", "What a shell has below the lowest energy that is counted, as in the 2s bands of N, O and F, is left out, so its count can be short.", "Energies are from the valence-band top, and states are counted down to −12 eV. A shell may have gaps between its marks, so its centre is a mean and needn't be a level. Weight in a distant band can pull a mark far out, and the centre too.", "The shares of the highest filled and the lowest empty state are means over any states that are degenerate with them. Those within 0.3 eV can differ, since a flatter band nearby can outweigh that state.", "The rest of the states lies in shells that aren't named, such as most elements' outer s, or in no orbital, as between the atoms.", "These states are calculated without spin–orbit coupling, which would split I 5p.", "The remaining notes are on the crystal's structure and ground state.", "In a crystal of molecules, the gap in r²SCAN+rVV10 was typically 35 to 45% narrower than by G₀W₀ in our tests."], "structure": {"cell": {"a": 10.045, "b": 11.331, "c": 12.358, "beta": 124.47}, "sites": [["C", "4e", 0.0044, 0.2309, 0.179], ["C", "4e", 0.0636, 0.7086, 0.2536], ["C", "4e", 0.1584, 0.6037, 0.295], ["C", "4e", 0.1626, 0.5496, 0.3972], ["C", "4e", 0.2316, 0.5549, 0.2294], ["C", "4e", 0.3077, 0.6381, 0.1886], ["C", "4e", 0.3416, 0.6146, 0.0964], ["C", "4e", 0.3777, 0.7475, 0.2541], ["C", "4e", 0.464, 0.6978, 0.7144], ["H", "4e", 0.0433, 0.7367, 0.6738], ["H", "4e", 0.0835, 0.1973, 0.6923], ["H", "4e", 0.3667, 0.7178, 0.8303], ["H", "4e", 0.4651, 0.118, 0.7496], ["O", "4e", 0.2325, 0.0519, 0.7129], ["S", "4e", 0.0525, 0.6264, 0.4399], ["S", "4e", 0.4578, 0.7229, 0.0936], ["I", "4e", 0.2599, 0.0217, 0.4618], ["I", "4e", 0.3006, 0.0929, 0.0106]], "relaxed_in": "r²SCAN+rVV10", "starting_structure": "a measured one from the Crystallography Open Database"}, "values": {"filled_shells": {"C 2p": {"electrons_per_atom": 2.7, "centre_eV": -4.72, "lower_mark_eV": -9.0, "upper_mark_eV": -0.7}, "H 1s": {"electrons_per_atom": 0.7, "centre_eV": -6.35, "lower_mark_eV": -9.3, "upper_mark_eV": -3.9}, "O 2p": {"electrons_per_atom": 4.6, "centre_eV": -3.5, "lower_mark_eV": -6.8, "upper_mark_eV": -0.5}, "S 3p": {"electrons_per_atom": 3.7, "centre_eV": -3.6, "lower_mark_eV": -7.6, "upper_mark_eV": -1.1}, "I 5p": {"electrons_per_atom": 4.8, "centre_eV": -1.83, "lower_mark_eV": -4.8, "upper_mark_eV": -0.3}}, "shares_within_0.3_eV_of_the_valence_band_top_percent": {"C 2p": 53, "I 5p": 41, "O 2p": 3, "S 3p": 3, "the rest": 1}, "shares_within_0.3_eV_of_the_conduction_band_bottom_percent": {"C 2p": 60, "O 2p": 18, "S 3p": 13, "I 5p": 4, "the rest": 6}, "shares_of_the_highest_filled_state_percent": {"C 2p": 49, "I 5p": 47, "S 3p": 3, "the rest": 1}, "shares_of_the_lowest_empty_state_percent": {"C 2p": 59, "O 2p": 17, "S 3p": 14, "I 5p": 2, "the rest": 8}}, "ground_state": {"method": "r²SCAN+rVV10", "program": "our DFT code", "energy_above_hull_meV_per_atom": 320, "magnetic_order": "none"}, "run_times": {"this_property": ["Our DFT code, r²SCAN+rVV10 single point with density of states (72 atoms, 3×3×3 k-mesh, 180-point k-mesh for the density of states): 5.5 min on 16 vCPUs (Intel Xeon)."]}}